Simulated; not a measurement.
{"property": "hyperfine couplings of a paramagnetic defect, as ESR and ENDOR would see them", "host": "silicon", "formula": "Si", "defect": "Se on a site of Si next to an interstitial Cl", "symbol": "Se_Si–Cl_i", "charge": 0, "spin_S": "1/2", "method": "Every coupling is calculated by DFT, and not measured, in the plane-wave PAW program VASP 6.6.1 (a patched build), with the tensors as in Szász, Hornos, Marsman and Gali (Phys. Rev. B 88, 075202). Each is under its method's name: the screened hybrid HSE06; DD-PBE0, an unscreened hybrid with a share of 1/ε∞ = 0.089 of exact exchange (with ε∞ from HSE06 in our DFT code); the meta-GGA r²SCAN; or the GGA PBEsol. With less exact exchange a trapped carrier tends to spread further. The cell has 216 sites, on r²SCAN's lattice from our DFT code, with the Γ point alone, a cutoff of 280 eV and the PAW files Cl_GW, Se_GW and Si_GW. The starting structure and the spin came from an earlier search over sites, shapes and spins, in r²SCAN and HSE06 in our DFT code. HSE06 relaxed it at that spin, aiming at forces under 0.05 eV/Å. Each method was then made self-consistent at that one structure and spin, from HSE06's orbitals. To show the one k-point's error, which is probably smaller in the hybrids, PBEsol was also run on a 2×2×2 Monkhorst–Pack mesh. It leaves out the frozen core's polarisation at Cl, Se and Si. The calculation is scalar-relativistic, with no spin–orbit coupling, and so has no g shift and no orbital term. It has no vibrations either. Nuclear spins, moments and abundances are from EasySpin's table, after Stone (IAEA INDC(NDS)-0658 and 0650).", "lab_check": "For nuclei other than transition-metal guests' own, the method passed its check against 73 measured couplings of 45 centres: HSE06's median error in a coupling's size was 7%, with 65 within 30%. DD-PBE0's was 7%, r²SCAN's 10% and PBEsol's 19%. HSE06's median error in 16 measured quadrupole couplings' sizes was 8%, and 58 of 71 centres had the point group of their source's model. Signs weren't checked, and many of the measured values were read from abstracts or from others' tables. Another 8 measured centres have no finished calculation.", "known_error": "In tests in HSE06 on a few centres, the largest coupling of the atom with the most spin changed by up to 7% in a cell twice as large (5 centres, in SiC, AlN, Si₃N₄ and HfO₂), by up to 3% with a higher cutoff and finer grids (9 centres), and by under 1% when relaxed further (10). In the first two of those tests, weaker couplings changed by up to 11% and 6%. All of those were at the Γ point. For five more centres in smaller cells of InGaZnO₄, In₂O₃ and ZnO, three of them at a mean-value point, the higher cutoff and finer grids changed none by over 4%. In narrower gaps the spin reaches further, and the errors are larger: for Se⁺ in Si, in PBEsol, 512 sites on a mesh changed the nearest Si's coupling by about 20%, and a weaker one by over a factor of two. Each PAW file was tested on a few small radicals or free ions, against all-electron X2C in PySCF in the same functional, with the coupling's operator by our own code. Each isotope below has VASP's error in a for the worst test with s-like spin, and for the worst with pure p or d spin, whose a comes from polarisation alone, where there was such a test. Those errors are percentages of the all-electron HSE06 value, and a positive one lies on the side away from zero. With p or d spin, much of r²SCAN's and PBEsol's difference from HSE06 in a is this error in the core's treatment, so b and the atoms' spins compare the functionals more fairly. The field gradients weren't tested in that way. Quadrupole couplings of B, Zn, Ga, Ge and In may be somewhat off. Searching 61 defects again, with three times the random moves, found a lower state at 7 of their 183 stable charges (4%).", "definitions": "Couplings are for H = S·A·I, with the state's whole spin S, and include the sign of the isotope's magnetic moment. The isotropic part a is the contact term. The axial part b is half of the dipolar principal value of largest size, so an axial tensor has a + 2b along its axis and a − b across it. At g = 2, 28.0 MHz splits a line by 1 mT. Vzz is the electric field gradient's principal value of largest size, and η is |Vxx − Vyy|/|Vzz|. In the methods other than HSE06, b and Vzz are from the principal values whose axes lie nearest to HSE06's. An atom's spin is the net spin, in electrons, of all the space that is nearer to it than to any other atom, so a vacancy's is shared among its neighbours. The parts by angular momentum are those within its PAW sphere, which misses much of a diffuse orbital and can take in some of a neighbour's. Places are in Å from the defect's middle. They and the axes are in the Cartesian frame of the primitive cell below. A small v is a vacancy.", "notes": ["In HSE06 23% of the net spin lies on the half of the cell's atoms that are furthest from the defect and from its main spins, so its couplings probably depend on the cell's size.", "In PBEsol on the mesh a level is partly filled, or a filled one lies above an empty one, so there the state isn't a gapped ground state at this spin.", "In PBEsol the largest coupling of the atom with the most spin differs between the one k-point and the mesh by 26% of the larger, so the other methods' values may be rough too."], "structure_in_HSE06": {"in_words": "One Cl lies between the sites, with 1 Si at 2.06 Å. One Se lies between the sites, with 6 Si at 2.41 to 2.98 Å and 1 Cl at 2.69 Å. A 4-fold site of Si is empty, 1.27 Å from the Cl and 1.48 Å from the Se. Those two atoms are 2.69 Å apart.", "atoms_as_element_x_y_z_spin": ["Cl -0.88 -0.89 -0.39 0.02", "Se 0.88 0.88 0.60 0.04", "Si -1.82 -1.82 -1.97 0.02", "Si 1.55 1.55 -1.62 0.06", "Si -1.37 1.57 1.34 0.06", "Si 1.57 -1.36 1.34 0.06", "Si 2.86 2.86 -0.18 0.00", "Si -2.95 -2.95 -0.28 0.01", "Si 0.04 2.87 2.65 0.00", "Si 2.87 0.05 2.65 0.00"]}, "spin_on_all_atoms_by_element": {"HSE06": {"Cl": 0.02, "Se": 0.04, "Si": 0.95}, "DD-PBE0": {"Cl": 0.02, "Se": 0.04, "Si": 0.95}, "r²SCAN": {"Cl": 0.02, "Se": 0.03, "Si": 0.95}, "PBEsol": {"Cl": 0.02, "Se": 0.04, "Si": 0.95}, "PBEsol on the mesh": {"Cl": 0.01, "Se": 0.03, "Si": 0.95}}, "isotopes": {"⁷⁷Se": {"I": "1/2", "γ/2π_MHz/T": 8.157, "natural_abundance_percent": 7.63, "tests_on_radicals": {"with s-like spin": {"all_electron_a_in_HSE06_MHz": 1098, "VASP's_error_percent": {"HSE06": 2, "r²SCAN": -3, "PBEsol": 5}}, "with pure p spin": {"all_electron_a_in_HSE06_MHz": -26.3, "VASP's_error_percent": {"HSE06": 36, "r²SCAN": 220, "PBEsol": -86}}, "VASP's_error_in_b_in_HSE06_percent": 2}}, "³⁵Cl": {"I": "3/2", "γ/2π_MHz/T": 4.177, "Q_barn": -0.0817, "natural_abundance_percent": 75.78, "tests_on_radicals": {"with s-like spin": {"all_electron_a_in_HSE06_MHz": 75.1, "VASP's_error_percent": {"HSE06": 2, "r²SCAN": -10, "PBEsol": 9}}, "with pure p spin": {"all_electron_a_in_HSE06_MHz": -17.0, "VASP's_error_percent": {"HSE06": -28, "r²SCAN": 82, "PBEsol": -97}}, "VASP's_error_in_b_in_HSE06_percent": 0}}, "²⁹Si": {"I": "1/2", "γ/2π_MHz/T": -8.465, "natural_abundance_percent": 4.6832, "tests_on_radicals": {"with s-like spin": {"all_electron_a_in_HSE06_MHz": -416, "VASP's_error_percent": {"HSE06": 1, "r²SCAN": -5, "PBEsol": 2}}, "with pure p spin": {"all_electron_a_in_HSE06_MHz": -145, "VASP's_error_percent": {"HSE06": 3, "r²SCAN": -15, "PBEsol": 8}}, "VASP's_error_in_b_in_HSE06_percent": -1}}}, "about_the_shells": "No symmetry was imposed on the runs. The approximate point group has those of the crystal's operations that keep the nearby atoms within 0.07 Å (0.2 Å in a flexible network, if its bonds match), and the main spins and their couplings within 15%, in HSE06 or on a mesh if one was run. Spins and tensors are averaged over it, since the supercell and its k-point often have less symmetry than the defect. Where they split like nuclei by more than that, the group found is too low. A shell is the nuclei of one element that lie about as far from the defect's middle and whose principal values match within about 5% of the largest, by symmetry or by chance. Its values are their mean, and its place, neighbours and axis are those of one of them. Only the defect's own atoms, those with the most spin and the most strongly coupled are given, and none that lies nearly as close to the defect's image in the next cell. The values are for one frozen structure, whose spin can be gathered on fewer atoms than ESR finds. A real centre that hops or tunnels between like distortions shows their average, and one on another of the host's sites may differ.", "approximate_point_group": "Cs", "shells": [{"nucleus": "⁷⁷Se", "count": 1, "role": "the defect's own", "place_Å": "0.88 0.88 0.60", "from_the_nearest_atom_with_the_most_spin_Å": 2.46, "neighbours": "3 Si at 2.41 to 2.47 Å and 1 Cl at 2.69 Å", "spin_on_each_atom": {"HSE06": 0.035, "DD-PBE0": 0.037, "r²SCAN": 0.034, "PBEsol": 0.037, "PBEsol on the mesh": 0.034}, "spin_in_its_sphere_in_HSE06": {"s": 0.013, "p": 0.015, "d": 0.001}, "isotropic_a_MHz": {"HSE06": 425, "DD-PBE0": 365, "r²SCAN": 392, "PBEsol": 284, "PBEsol on the mesh": 252}, "axial_b_MHz": {"HSE06": 25.3, "DD-PBE0": 23.6, "r²SCAN": 25.8, "PBEsol": 21.1, "PBEsol on the mesh": 18.6}, "principal_values_in_HSE06_MHz": [476, 401, 399], "axis_of_b_in_HSE06": "0.61 0.61 0.50"}, {"nucleus": "³⁵Cl", "count": 1, "role": "the defect's own", "caution": "Some of these results are doubtful; see the notes after them.", "place_Å": "-0.88 -0.89 -0.39", "from_the_nearest_atom_with_the_most_spin_Å": 3.03, "neighbours": "1 Si at 2.06 Å", "spin_on_each_atom": {"HSE06": 0.017, "DD-PBE0": 0.017, "r²SCAN": 0.017, "PBEsol": 0.017, "PBEsol on the mesh": 0.013}, "spin_in_its_sphere_in_HSE06": {"s": 0.001, "p": 0.001, "d": 0.001}, "isotropic_a_MHz": {"HSE06": 10.2, "DD-PBE0": 9.53, "r²SCAN": 10.8, "PBEsol": 8.51, "PBEsol on the mesh": 5.18}, "axial_b_MHz": {"HSE06": 1.03, "DD-PBE0": 1.14, "r²SCAN": 1.09, "PBEsol": 1.3, "PBEsol on the mesh": 0.91}, "principal_values_in_HSE06_MHz": [12.3, 9.29, 9.13], "axis_of_b_in_HSE06": "0.70 0.70 0.10", "quadrupole_coupling_eQVzz/h_MHz": {"HSE06": -29.2, "DD-PBE0": -28.7, "r²SCAN": -28.3, "PBEsol": -27.4, "PBEsol on the mesh": -27.9}, "η_in_HSE06": 0.21, "notes_on_the_results": {"caution": ["Between the one k-point and the mesh, PBEsol differs by over a third in this shell's largest hyperfine coupling, so every method is rough there."]}}, {"nucleus": "²⁹Si", "count": 2, "place_Å": "-0.01 -5.45 -0.21", "from_the_nearest_atom_with_the_most_spin_Å": 4.65, "neighbours": "4 Si at 2.35 to 2.36 Å", "spin_on_each_atom": {"HSE06": 0.004, "DD-PBE0": 0.004, "r²SCAN": 0.004, "PBEsol": 0.004, "PBEsol on the mesh": 0.005}, "spin_in_its_sphere_in_HSE06": {"s": 0.002}, "isotropic_a_MHz": {"HSE06": -21.7, "DD-PBE0": -22.4, "r²SCAN": -21.4, "PBEsol": -24.5, "PBEsol on the mesh": -18.2}, "axial_b_MHz": {"HSE06": -0.18, "DD-PBE0": -0.16, "r²SCAN": -0.23, "PBEsol": -0.12, "PBEsol on the mesh": -0.12}, "principal_values_in_HSE06_MHz": [-22.1, -21.5, -21.5], "axis_of_b_in_HSE06": "0.47 0.61 0.64"}, {"nucleus": "²⁹Si", "count": 2, "place_Å": "0.00 -5.43 5.23", "from_the_nearest_atom_with_the_most_spin_Å": 5.84, "neighbours": "4 Si at 2.36 to 2.37 Å", "spin_on_each_atom": {"HSE06": 0.005, "DD-PBE0": 0.005, "r²SCAN": 0.005, "PBEsol": 0.005, "PBEsol on the mesh": 0.006}, "spin_in_its_sphere_in_HSE06": {"s": 0.002, "p": 0.001}, "isotropic_a_MHz": {"HSE06": -21.6, "DD-PBE0": -20.6, "r²SCAN": -20.1, "PBEsol": -20.3, "PBEsol on the mesh": -16.4}, "axial_b_MHz": {"HSE06": -0.2, "DD-PBE0": -0.19, "r²SCAN": -0.22, "PBEsol": -0.14, "PBEsol on the mesh": -0.19}, "principal_values_in_HSE06_MHz": [-22.0, -21.5, -21.4], "axis_of_b_in_HSE06": "0.77 0.50 -0.41"}, {"nucleus": "²⁹Si", "count": 2, "place_Å": "5.43 -5.43 -0.20", "from_the_nearest_atom_with_the_most_spin_Å": 5.82, "neighbours": "4 Si at 2.35 to 2.37 Å", "spin_on_each_atom": {"HSE06": 0.007, "DD-PBE0": 0.007, "r²SCAN": 0.007, "PBEsol": 0.006, "PBEsol on the mesh": 0.007}, "spin_in_its_sphere_in_HSE06": {"s": 0.002, "p": 0.001}, "isotropic_a_MHz": {"HSE06": -20.7, "DD-PBE0": -19.4, "r²SCAN": -18.9, "PBEsol": -19.1, "PBEsol on the mesh": -16.5}, "axial_b_MHz": {"HSE06": -0.36, "DD-PBE0": -0.34, "r²SCAN": -0.4, "PBEsol": -0.29, "PBEsol on the mesh": -0.26}, "principal_values_in_HSE06_MHz": [-21.4, -20.4, -20.2], "axis_of_b_in_HSE06": "-0.39 0.37 0.84"}, {"nucleus": "²⁹Si", "count": 1, "place_Å": "-1.82 -1.82 -1.97", "from_the_nearest_atom_with_the_most_spin_Å": 4.76, "neighbours": "1 Cl at 2.06 Å and 3 Si at 2.32 to 2.33 Å", "spin_on_each_atom": {"HSE06": 0.016, "DD-PBE0": 0.016, "r²SCAN": 0.015, "PBEsol": 0.017, "PBEsol on the mesh": 0.015}, "spin_in_its_sphere_in_HSE06": {"s": 0.002, "p": 0.001, "d": 0.001}, "isotropic_a_MHz": {"HSE06": -18.0, "DD-PBE0": -17.3, "r²SCAN": -18.9, "PBEsol": -16.3, "PBEsol on the mesh": -15.1}, "axial_b_MHz": {"HSE06": -1.13, "DD-PBE0": -1.07, "r²SCAN": -1.33, "PBEsol": -0.92, "PBEsol on the mesh": -0.77}, "principal_values_in_HSE06_MHz": [-20.3, -17.1, -16.7], "axis_of_b_in_HSE06": "0.34 0.34 0.88"}, {"nucleus": "²⁹Si", "count": 2, "role": "the one with the most spin in HSE06", "place_Å": "-1.37 1.57 1.34", "neighbours": "3 Si at 2.33 to 2.36 Å and 1 Se at 2.46 Å", "spin_on_each_atom": {"HSE06": 0.063, "DD-PBE0": 0.057, "r²SCAN": 0.063, "PBEsol": 0.046, "PBEsol on the mesh": 0.041}, "spin_in_its_sphere_in_HSE06": {"s": 0.001, "p": 0.019, "d": 0.001}, "isotropic_a_MHz": {"HSE06": -6.96, "DD-PBE0": -4.58, "r²SCAN": -12.1, "PBEsol": -3.45, "PBEsol on the mesh": -8.88}, "axial_b_MHz": {"HSE06": -6.27, "DD-PBE0": -5.75, "r²SCAN": -6.64, "PBEsol": -4.52, "PBEsol on the mesh": -4.03}, "principal_values_in_HSE06_MHz": [-19.5, -0.72, -0.64], "axis_of_b_in_HSE06": "0.60 -0.58 -0.56"}, {"nucleus": "²⁹Si", "count": 1, "place_Å": "1.55 1.55 -1.62", "from_the_nearest_atom_with_the_most_spin_Å": 4.15, "neighbours": "3 Si at 2.34 to 2.35 Å and 1 Se at 2.41 Å", "spin_on_each_atom": {"HSE06": 0.058, "DD-PBE0": 0.053, "r²SCAN": 0.059, "PBEsol": 0.044, "PBEsol on the mesh": 0.039}, "spin_in_its_sphere_in_HSE06": {"s": 0.001, "p": 0.016, "d": 0.001}, "isotropic_a_MHz": {"HSE06": -5.05, "DD-PBE0": -4.94, "r²SCAN": -10.6, "PBEsol": -6.92, "PBEsol on the mesh": -5.69}, "axial_b_MHz": {"HSE06": -5.72, "DD-PBE0": -5.32, "r²SCAN": -6.22, "PBEsol": -4.29, "PBEsol on the mesh": -3.75}, "principal_values_in_HSE06_MHz": [-16.5, 0.73, 0.6], "axis_of_b_in_HSE06": "0.58 0.58 -0.57"}], "agreement_between_methods": {"about": "Each is against HSE06. The overlap is 1 − Σ|s − s′|/Σ(|s| + |s′|) over all atoms, and is 1 where their spins are the same. The counts and the mean are over the shells above that have a principal value of 5 MHz or more in HSE06, and the mean is of the changes' sizes, in the principal value whose axis lies nearest to that of HSE06's largest.", "DD-PBE0": {"overlap_of_the_atoms'_spins": 0.98, "shells_with_the_same_sign_of_a": "8 of 8", "same_strongest_shell": true, "mean_change_in_the_largest_principal_value_percent": 7}, "r²SCAN": {"overlap_of_the_atoms'_spins": 0.98, "shells_with_the_same_sign_of_a": "8 of 8", "same_strongest_shell": true, "mean_change_in_the_largest_principal_value_percent": 13}, "PBEsol": {"overlap_of_the_atoms'_spins": 0.94, "shells_with_the_same_sign_of_a": "8 of 8", "same_strongest_shell": true, "mean_change_in_the_largest_principal_value_percent": 15}}, "host_crystal": {"space_group": "Fd-3m", "primitive_cell_Å": ["0.0000 2.7221 -2.7221", "-2.7221 -2.7221 0.0000", "0.0000 2.7221 2.7221"], "supercell_matrix": [[-3, -6, -3], [-3, 0, 3], [-3, 0, -3]], "nearest_image_Å": 16.3}, "run_times": ["a rough start in PBEsol or PBEsol+U, an HSE06 relaxation, and the couplings in HSE06 and then in the three other methods, and in PBEsol on a mesh, in VASP (217 atoms): 4,993 s on 32 vCPUs (AMD EPYC)."]}